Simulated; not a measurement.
{"formula": "MgPtGa4", "space_group": "Cmcm", "property": "Bader charges", "method": {"name": "r²SCAN, with Bader's analysis of the density", "program": "our DFT code", "known_error": "In our tests on over 100 crystals, our DFT code's and VASP's mean charges of an element differed by 0.01 e in the median, and by about 0.3 e at most, in perchlorates, where our DFT code's match a calculation with all the electrons."}, "notes": ["Sites are numbered by element in the order of the structure's list, and are given only where an element's atoms differ by 0.05 e or more.", "A Bader charge is not an oxidation state: in a salt it's usually smaller, and in an alloy it also counts how the atoms share the space.", "Our own script averages the atoms' charges, and gives any maximum of the density on a bond between two like atoms of a non-metal or metalloid to those atoms.", "Electrons between the atoms, as in an electride, count as an atom's unless the density has a maximum there.", "The values leave out spin–orbit coupling."], "values": {"mean_charges_e": {"Mg": 1.59, "Pt": -1.79, "Ga": 0.05}, "charges_of_unlike_sites_e": {"Ga1": -0.28, "Ga2": -0.14, "Ga3": 0.31}, "mean_basin_volumes_Å3": {"Mg": 6.7, "Pt": 25.2, "Ga": 18.4}}, "structure": {"cell": {"a": 3.784, "b": 14.298, "c": 7.783}, "sites": [["Mg", "4c", 0, 0.3712, 0.25], ["Pt", "4c", 0, 0.7347, 0.25], ["Ga", "4a", 0, 0, 0], ["Ga", "4c", 0, 0.5591, 0.25], ["Ga", "8f", 0, 0.1796, 0.0438]], "relaxed_in": "r²SCAN", "starting_structure": "a calculated one from the Alexandria database"}, "ground_state": {"method": "r²SCAN", "program": "our DFT code", "energy_above_hull_meV_per_atom": 46, "magnetic_order": "none"}, "run_times": {"this_property": ["Our DFT code, r²SCAN single point with Bader charges (12 atoms, 540 k-points): 18 s on 16 vCPUs (AMD EPYC)."]}}